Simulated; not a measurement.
{"formula": "Ho2Te5O13", "space_group": "P-1", "property": "relaxed structure and formation energy", "method": {"name": "r²SCAN+rVV10", "program": "our DFT code", "known_error": "On layered crystals in our tests, it missed measured formation enthalpies by 0.08 eV per atom and volumes by 1.9% on average. Its competing phases and elements may have used any of our builds. Put on one zero, their energies agreed within 0.13 meV per atom in nine of ten, but about one magnetic run in fifty ended in another state."}, "notes": ["A learned potential took the relaxation's first steps, and DFT finished it. No distortion of lower symmetry was looked for, except any that an order of spins or orbitals brings, so the crystal may be unstable against one.", "The values with spin–orbit coupling rest on a further run, with no atom moved. All the others leave it out. In our tests on six compounds, our DFT code and VASP differed by 0.01 eV per atom on average in the coupling's effect on the formation energy.", "The hull is built from a list of measured and predicted phases of these elements, in the same method. Most of those were relaxed by a learned potential and then loosely by DFT, which in a few left the potential's cell as it was.", "A label such as Ho1 counts that element's sites, in the structure's order.", "Our list of phases has no other structure of this formula, so none was compared.", "Ho is calculated as trivalent, with its 4f electrons held in the core, so their moment and levels are left out. Its PAW file is pslibrary's, regenerated with an added f projector that was set by agreement with VASP.", "Holding 4f in the core leaves false steps in formation energy from one lanthanide to the next. In our tests against measurement, and relative to La₂O₃, the sesquioxides in plain r²SCAN are bound too weakly by 0.4 eV for each Pr, 0.25 for Nd and 0.1 for Sm, and too strongly by up to 0.1 for Tb to Er and 0.2 for Tm. Gd's and Lu's, with 4f in the valence, are 0.15 and 0.2 too weak on that scale. The steps are smaller in alloys. The energy above the hull mostly cancels these steps. A frozen 4f shell overstates the lanthanides' contraction. In our r²SCAN tests against measured cells, insulators' volumes were typically 2% too large with Pr or Nd and 1 to 2% too small with Dy to Tm, against 0.5% too large with Y, La or Lu.", "The gap in r²SCAN+rVV10 is usually too narrow, but the 4f levels that are left out, above all Pr's and Tb's, can really lie inside a wide gap, and make the real one narrower still.", "Its values with spin–orbit coupling are our DFT code's without it, plus the changes that VASP finds in r²SCAN, since our DFT code can't add it with our PAW files that hold 4f electrons in the core."], "structure": {"cell": {"a": 6.902, "b": 8.561, "c": 10.459, "alpha": 88.79, "beta": 86.68, "gamma": 74.96}, "sites": [["Ho", "2i", 0.0028, 0.2648, 0.2634], ["Ho", "2i", 0.4477, 0.4714, 0.3203], ["Te", "2i", 0.1248, 0.3468, 0.6065], ["Te", "2i", 0.1565, 0.8056, 0.1355], ["Te", "2i", 0.2737, 0.395, 0.9813], ["Te", "2i", 0.2916, 0.8808, 0.4706], ["Te", "2i", 0.4332, 0.9043, 0.8036], ["O", "2i", 0.0452, 0.35, 0.0637], ["O", "2i", 0.0599, 0.8196, 0.533], ["O", "2i", 0.0616, 0.0177, 0.1924], ["O", "2i", 0.0629, 0.2682, 0.7804], ["O", "2i", 0.1229, 0.4903, 0.394], ["O", "2i", 0.2359, 0.4959, 0.6844], ["O", "2i", 0.3113, 0.7342, 0.7907], ["O", "2i", 0.3317, 0.7411, 0.269], ["O", "2i", 0.3324, 0.2241, 0.2779], ["O", "2i", 0.3359, 0.5138, 0.1151], ["O", "2i", 0.3422, 0.9841, 0.6246], ["O", "2i", 0.4602, 0.1925, 0.0173], ["O", "2i", 0.4656, 0.6726, 0.4969]], "relaxed_in": "r²SCAN+rVV10", "before_relaxation": {"source": "a measured one from the Crystallography Open Database", "space_group": "P-1", "cell": {"a": 6.957, "b": 8.626, "c": 10.575, "alpha": 89.06, "beta": 86.82, "gamma": 75.06}, "sites": [["Ho", "2i", 0.0026, 0.2628, 0.2611], ["Ho", "2i", 0.4465, 0.4739, 0.3207], ["Te", "2i", 0.1208, 0.3475, 0.6116], ["Te", "2i", 0.1561, 0.8054, 0.1367], ["Te", "2i", 0.2769, 0.3912, 0.9851], ["Te", "2i", 0.2907, 0.88, 0.4755], ["Te", "2i", 0.4355, 0.9036, 0.8022], ["O", "2i", 0.0476, 0.349, 0.0635], ["O", "2i", 0.0599, 0.8218, 0.5362], ["O", "2i", 0.0626, 0.0171, 0.1857], ["O", "2i", 0.0642, 0.2644, 0.7801], ["O", "2i", 0.1217, 0.4925, 0.3914], ["O", "2i", 0.235, 0.4931, 0.6876], ["O", "2i", 0.3121, 0.737, 0.7888], ["O", "2i", 0.3291, 0.7438, 0.268], ["O", "2i", 0.3316, 0.222, 0.2781], ["O", "2i", 0.3373, 0.5107, 0.1159], ["O", "2i", 0.3449, 0.9838, 0.6244], ["O", "2i", 0.463, 0.1913, 0.0193], ["O", "2i", 0.4627, 0.6733, 0.4972]]}}, "values": {"formation_energy_eV_per_atom": -1.932, "energy_above_hull_meV_per_atom": 6, "band_gap_eV": 3.36, "gap_is_direct": false, "least_direct_gap_eV": 3.49, "density_g_per_cm3": 6.55, "volume_Å3_per_atom": 14.9, "magnetic_order_without_4f_moments": "none", "formation_energy_with_spin_orbit_eV_per_atom": -1.918, "band_gap_with_spin_orbit_eV": 3.33, "least_direct_gap_with_spin_orbit_eV": 3.45, "dimensions_of_bonding": 2, "is_polar": false, "nearest_neighbours_Å": {"Te–O": 1.86, "Ho–O": 2.19}, "neighbours": {"Ho1": "7 O (6 at 2.19 to 2.32 and 1 at 2.71 Å) [distorted HoO₇ pentagonal bipyramid]", "Ho2": "8 O at 2.27 to 2.58 Å", "Te1": "3 O (1 at 1.87, 1 at 1.91 and 1 at 1.99 Å) [TeO₃ trigonal pyramid]", "Te2 and Te3": "3 O at 1.86 to 1.95 Å [TeO₃ trigonal pyramid]", "Te4": "4 O (3 at 1.89 to 1.94 and 1 at 2.41 Å) [TeO₃ trigonal pyramid]", "Te5": "4 O (2 at 1.87, 1 at 2.06 and 1 at 2.13 Å)", "O1, O2, O3 and O10": "1 Te at 1.86 to 1.89 Å and 1 Ho at 2.19 to 2.31 Å", "O4, O11 and O12": "2 Te at 1.92 to 2.13 Å (129 to 136° apart)", "O5, O9 and O13": "1 Te at 1.87 to 1.91 Å and 2 Ho (1 at 2.22 to 2.29 and 1 at 2.50 to 2.71 Å)", "O6 and O7": "1 Te at 1.87 Å and 2 Ho at 2.27 to 2.36 Å", "O8": "2 Te at 1.88 and 2.41 Å and 1 Ho at 2.30 Å"}, "shortest_distances_of_other_pairs_Å": {"Ho–Ho": 3.8}, "lowest_mixture_of_other_formulas": [{"formula": "Ho2Te4O11", "space_group": "C2/c", "share_of_atoms": 0.85, "formation_energy_eV_per_atom": -2.082, "structure_is_from": "the Materials Project"}, {"formula": "TeO2", "space_group": "P4_32_12", "share_of_atoms": 0.15, "formation_energy_eV_per_atom": -1.121, "structure_is_from": "the Materials Project"}], "energy_above_that_mixture_meV_per_atom": 6}, "measured": ["Measured at an unlisted temperature: a = 6.957 Å, b = 8.626 Å, c = 10.575 Å, α = 89.06°, β = 86.82° and γ = 75.06° (Weber et al., Zeitschrift für anorganische und allgemeine Chemie 627, 2225, 2001; COD 1532259). The relaxed volume is 2.7% smaller. In the measured cell, the relaxed fractional coordinates put every atom within 0.08 Å of its measured place.", "Measured: volume 15.31 Å³/atom (diffraction).", "Measured: volume 15.29 Å³/atom (diffraction)."], "notes_on_the_results": {"notes": ["Through its 7 O, Ho1 shares edges with 2 Ho and 1 Te, and corners with 5 Te. Through its 8 O, Ho2 shares edges with 3 Ho and 2 Te, and corners with 5 Te. Through its 3 to 4 O, each Te shares an edge with 0 to 1 Ho, and corners with 2 Ho and 1 to 2 Te (Te–O–Te 123 to 136°).", "The strongest bonds, judged by their lengths, form layers, and the shortest contact between those is Te–O at 2.72 Å.", "The formation energy is relative to hcp Ho (taken without spin, though weak 5d moments would lower that metal by about 20 meV per atom in r²SCAN with 4f frozen), trigonal Te and O₂ molecules.", "The relaxed crystal is itself among the listed phases, one from the Materials Project, and the Materials Project or the COD lists a sample in its space group.", "No moments survive from a start with parallel spins.", "The band gap is indirect, from the zone-boundary point k = (0.5, 0, 0) to the zone-boundary point k = (0, 0.5, 0.5). The least direct gap lies at a point near k = (0.48, 0.08, −0.06). Here k is in the reciprocal axes of the conventional cell.", "In VASP's r²SCAN, the gap with spin–orbit coupling is 3.35 eV, against 3.38 eV without it."]}, "run_times": {"relaxation_and_ground_state": ["The learned potential PET-OMat, first guess at the structure, which DFT may not use (40 atoms): 12 s on 4 vCPUs (AMD EPYC).", "Our DFT code, r²SCAN+rVV10 single point (40 atoms, 18 k-points, spin-polarised): 21 s on 16 vCPUs (AMD EPYC).", "Our DFT code, r²SCAN+rVV10 relaxation, 2 runs (40 atoms): 37 s (72 k-points, 2 steps) and 41 s (18 k-points, 11 steps) on 16 vCPUs (AMD EPYC).", "Our DFT code, r²SCAN+rVV10 single point with band energies, 3 runs (40 atoms, 18 k-points): from 23 s (bands at 30 k-points) to 38 s (bands at 74 k-points) on 16 vCPUs (AMD EPYC), summing to 88 s."]}}